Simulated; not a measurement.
{"material": "amorphous Ta₇₇N₂₃", "nominal_atomic_percent": {"N": 23.0, "Ta": 77.0}, "how_its_cells_were_made": "The learned potential PET-MAD-S 1.6 cooled 6 melts of about 100 atoms (starting temperature 4400 to 4500 K) at 96 to 300 K/ps, with its pressure corrected to DFT's, to 45% of their starting temperature, and then to 300 K in a few ps. VASP, in r²SCAN at one k-point, without spin, then relaxed each glass's atoms and volume at 0 K. Springs keep nitrogen atoms from pairing while a cell is hot, so a real melt might lose that nitrogen as gas. So fast a quench leaves more disorder than a real glass has, and the composition may really crystallise or unmix.", "cell": "Number 3 of 5. One cell's values scatter about the glass's.", "atoms_in_the_cell": {"N": 23, "Ta": 77}, "structure": {"method": "A learned potential's quench, relaxed in r²SCAN by VASP.", "cubic_cell_side_angstrom": 11.57, "positions_angstrom": {"N": [[8.46, 2.32, 8.34], [11.24, 8.53, 0.72], [2.39, 7.43, 0.72], [0.2, 1.78, 1.76], [8.22, 3.72, 3.56], [5.94, 5.05, 6.7], [1.74, 10.26, 0.06], [0.31, 4.25, 0.24], [4.24, 10.68, 8.74], [10.38, 6.1, 10.71], [6.19, 4.94, 2.45], [1.91, 1.32, 7.77], [9.17, 7.77, 2.51], [4.75, 1.53, 7.13], [8.05, 8.4, 6.37], [10.22, 2.15, 10.21], [1.0, 10.16, 6.55], [1.09, 5.24, 3.94], [2.94, 5.0, 6.78], [10.94, 1.49, 4.67], [6.13, 1.2, 1.49], [9.07, 2.82, 0.99], [9.03, 5.64, 6.99]], "Ta": [[3.18, 1.64, 5.83], [9.37, 7.64, 0.34], [3.76, 6.1, 11.21], [5.19, 3.57, 10.37], [9.71, 1.86, 6.76], [1.27, 8.82, 2.06], [7.31, 6.39, 5.97], [0.43, 3.27, 4.92], [4.13, 1.65, 0.53], [2.23, 3.7, 11.07], [2.45, 6.13, 2.45], [0.57, 0.64, 6.16], [2.99, 10.97, 2.03], [4.58, 3.67, 7.3], [6.12, 4.23, 4.54], [5.82, 5.78, 8.96], [4.99, 1.41, 3.27], [2.24, 10.82, 8.2], [5.22, 6.6, 3.42], [9.6, 11.4, 4.65], [10.05, 1.03, 0.47], [11.3, 7.21, 9.14], [10.05, 7.49, 6.76], [11.12, 4.09, 9.94], [10.1, 9.78, 2.17], [11.12, 6.78, 3.34], [6.56, 1.51, 8.07], [7.66, 2.0, 4.81], [0.09, 9.24, 4.86], [2.93, 8.05, 4.43], [1.78, 8.34, 7.28], [9.65, 4.77, 0.74], [6.62, 8.19, 7.93], [2.38, 5.83, 8.79], [6.67, 1.15, 10.98], [8.98, 8.5, 4.46], [9.91, 2.51, 3.02], [5.68, 10.7, 0.91], [4.32, 4.22, 1.8], [8.02, 10.54, 6.82], [10.77, 4.63, 7.34], [7.7, 3.97, 7.31], [7.11, 8.52, 2.05], [1.07, 6.08, 5.93], [1.35, 0.74, 0.2], [4.87, 9.95, 3.48], [2.34, 2.21, 2.67], [0.26, 1.3, 9.22], [4.14, 8.25, 9.12], [9.03, 0.48, 9.32], [3.64, 10.67, 10.77], [4.31, 6.63, 6.52], [8.64, 5.99, 9.43], [2.54, 10.69, 4.96], [10.79, 10.4, 7.78], [3.11, 4.28, 4.63], [0.4, 0.17, 3.13], [0.5, 4.13, 2.26], [1.87, 8.48, 10.44], [6.53, 8.13, 10.81], [8.12, 5.89, 2.82], [5.76, 0.23, 5.64], [3.69, 1.47, 9.12], [6.29, 10.58, 9.26], [6.73, 5.63, 0.4], [0.62, 6.35, 0.23], [8.95, 9.0, 9.25], [6.37, 8.76, 5.04], [8.32, 3.18, 10.26], [11.11, 10.11, 10.81], [9.44, 4.82, 4.94], [4.45, 9.71, 6.78], [8.3, 10.35, 0.0], [7.56, 11.45, 2.74], [4.28, 8.25, 1.36], [7.13, 3.08, 1.78], [1.68, 3.4, 7.47]]}}, "density": {"method": "The volume that VASP's r²SCAN gave after the learned potential's quench.", "known_error": "Against 31 measured amorphous metals it was 3% high on average, and its root-mean-square error in a change was 9%.", "g_per_cm3": 15.3}, "resistivity": {"method": "Calculated by the Kubo–Greenwood formula, in r²SCAN without spin, by our plane-wave PAW DFT code, at 500 eV on a shifted 3×3×3 mesh. The formula's delta function is broadened to a half-width of 0.1 eV at 1/e of its height. The conductivity is averaged over the axes. The structure is VASP's relaxed one, with no thermal motion, so the temperature enters only by the Fermi function. Spin–orbit coupling, localisation beyond the cell, and a real sample's impurities, voids and surfaces are left out.", "known_error": "It narrowly missed our bar on 93 measured amorphous metals with under 40% of Mn, Fe and Co. It was about 10% low on average, and the root-mean-square error of the logarithm was 26% (32% among films), against 53% for one constant. By a split made afterwards, the 71 that are based on transition metals give 21% against 28%, with 83% of clearly different pairs in the right order, where our bar is 85%. All ten that measure over 300 µΩ cm came out at 0.4 to 0.7 of that. Only one of the 93 held nitrogen, and none was a boride or phosphide of an early transition metal.", "at_300_k_microohm_cm": 186.0, "at_other_broadenings_microohm_cm": {"0.05 eV": 197.0, "0.2 eV": 180.0, "0.4 eV": 179.0}, "notes_on_the_results": {"cautions": ["Among the checked alloys that were calculated at 100 to 200 µΩ cm, one constant did as well as this method (22%), so a small difference from another such alloy may not be real."]}}, "density_of_states": {"method": "Our sums over the same levels, in r²SCAN without spin, by our plane-wave PAW DFT code, each broadened by exp(−x²/s²) with s = 0.15 eV, and counting both spins.", "known_error": "It wasn't checked against measurements. A measured Sommerfeld coefficient is larger than the bare one, by the electrons' coupling to vibrations and spins.", "at_the_fermi_level_per_ev_and_atom": 0.53}, "run_times": ["r²SCAN ground state and Kubo–Greenwood sums in our DFT code (100 atoms): 247 s on 16 vCPUs (AMD EPYC)."]}